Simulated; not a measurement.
{"formula": "SnGe3Te4", "space_group": "R3m", "property": "vacancy", "of": {"defect": "Sn vacancy", "charge": 0}, "method": {"name": "r²SCAN+rVV10 supercell, relaxed in a fixed cell", "program": "dft", "known_error": "In 25 pure metals the vacancy's energy was 0.3 eV from the measured one on average and up to 1.1 eV off, and five vacancies other than O's in compounds with a gap were 0.2 to 1.1 eV too low; no alloy or metallic compound was checked, and of magnetic compounds only two oxides, whose O vacancies were 0.3 and 0.9 eV too high."}, "notes": ["Only the neutral defect was calculated, though in a crystal with a gap a charged one may cost less.", "The values leave out spin–orbit coupling.", "The remaining notes are on the crystal's structure and ground state.", "The ground state's two gaps alone don't show whether spin–orbit coupling has inverted the bands."], "caution": "The crystal's structure or ground state is in some doubt; see the notes after the results.", "structure": {"cell": {"a": 8.494, "c": 11.069}, "sites": [["Sn", "3a", 0, 0, 0], ["Ge", "9b", 0.1666, 0.8334, 0.315], ["Te", "3a", 0, 0, 0.5189], ["Te", "9b", 0.1694, 0.8306, 0.8517]], "relaxed_in": "r²SCAN+rVV10", "starting_structure": "an ordered model of a disordered alloy, made by putting other elements into a structure from the Materials Project or the Crystallography Open Database and relaxing it with the learned potential PET-OMat"}, "values": {"formation_energy_with_its_atom_put_in_its_element_eV": null, "element_as": null, "change_of_net_moment_muB": null}, "ground_state": {"method": "r²SCAN+rVV10", "program": "dft", "energy_above_hull_meV_per_atom": 38, "magnetic_order": "none"}, "notes_on_the_results": {"notes": ["Its energy isn't settled. The electrons or holes that it frees crowd the bands of so small a supercell, which can make its energy far too high. In a supercell of 64 atoms that repeats every 12.3 Å, the calculation gave −0.32 eV for the vacancy, against grey Sn (space group Fd-3m). That is after 0.91 eV was taken off, by an estimate, for electrons or holes that crowd the bands. A lone vacancy's energy in this crystal may be very different, so nothing here counts as a value. A learned potential (PET-OMat) gave DFT its first guess. Three further starting structures for DFT had a new bond between two of the vacancy's anions. Those gave no clearly lower form.", "The remaining notes are on the crystal's structure and ground state.", "In r²SCAN+rVV10, a gap as narrow as this crystal's is often half the real one, or less."]}, "run_times": {"this_property": ["The learned potential PET-OMat, relaxations of a supercell with a vacancy (63 atoms, 1 defect position): 23 s on 16 vCPUs (Intel Xeon).", "r²SCAN+rVV10 relaxation in a fixed cell, 5 runs (9 k-points): from 61 s (64 atoms, 5 steps) to 2.1 min (63 atoms, 8 steps) on 16 vCPUs, summing to 7.5 min.", "r²SCAN+rVV10 single point, 10 runs (63 atoms): from 27 s (9 k-points) to 2.2 min (9 k-points, spin-polarised) on 16 vCPUs (AMD EPYC), summing to 14 min.", "r²SCAN+rVV10 single point, 2 runs (8 atoms): 9 s (72 k-points) and 14 s (6×6×6 k-mesh) on 4 vCPUs (AMD EPYC).", "Together these used 5.9 vCPU-hours.", "Its runs, timed or not, include those on the perfect crystal, but not any shared ones behind its element's energy."]}}